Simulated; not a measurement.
{"formula": "Hf3In", "space_group": "Pm-3m", "property": "plasma frequency and Fermi velocity", "method": {"name": "r²SCAN", "program": "The DFT code and BoltzTraP2 26.3.1", "known_error": "In our tests on 28 metals, its plasma frequencies missed the measured ones by 13% in the median and were mostly too high, most of all in the magnets Fe and FeSn, at 1.7 and 2.6 times the measured."}, "notes": ["BoltzTraP2 interpolated the bands from 110 irreducible k-points. The sums over the Fermi surface are at 300 K, without spin–orbit coupling. The plasma frequency is Drude's, unscreened. All electrons are taken to have one mean free path λ, which isn't calculated. Correlations that make electrons heavier are left out."], "structure": {"cell": {"a": 4.413}, "sites": [["Hf", "3c", 0, 0.5, 0.5], ["In", "1a", 0, 0, 0]], "relaxed_in": "r²SCAN", "starting_structure": "a calculated one from the Alexandria database"}, "values": {"plasma_frequency_eV": 3.59, "rms_fermi_velocity_1e5_m_per_s": 3.88, "resistivity_times_mean_free_path_1e-16_ohm_m2": 15.2}, "ground_state": {"method": "r²SCAN", "program": "dft", "energy_above_hull_meV_per_atom": 0, "magnetic_order": "none"}, "notes_on_the_results": {"notes": ["On their own k-mesh, these sums have 0.71 states per eV and atom at the Fermi level."]}, "run_times": {"this_property": ["r²SCAN single point with band energies, 3 runs (4 atoms, 500 k-points): from 7 s (bands at 44 k-points) to 19 s (bands at 320 k-points) on 4 vCPUs (AMD EPYC), summing to 35 s.", "BoltzTraP2, band interpolation and Boltzmann transport, 2 runs (4 atoms, 5 bands): 5 s (44 irreducible k-points) and 6 s (110 irreducible k-points) on 4 vCPUs (AMD EPYC).", "Together these used 3.1 vCPU-minutes."]}}